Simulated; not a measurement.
{"material": "Si₀.₂₅Ge₀.₇₅/Ge on Ge(110)", "family": "junctions of silicon, germanium and tin", "design": {"substrate": "Ge", "face": "110", "first": "Si0.25Ge0.75", "second": "Ge"}, "junction": "Si₀.₂₅Ge₀.₇₅/Ge on Ge(110)", "substrate": "Ge", "face": "110", "method": "VASP. Each layer is strained to the substrate's lattice and relaxed in r²SCAN+rVV10. Its band edges are HSE06's, plus the shift that spin–orbit coupling gives the valence edge in r²SCAN. A superlattice of the two, relaxed in r²SCAN, lines them up. An alloy's conduction edge is the centre of its lowest unfolded valley. Its valence edge comes from the centre of its cell's three top levels, split again by the standard three-band formula, with its parents' calculated splitting under this strain and the cell's own strength of spin–orbit coupling.", "check_against_measurements": {"summary": "Against 19 measured junctions on (001), the barrier for holes missed by 0.10 eV on average, which passed narrowly. Most were measured by only one laboratory each, 17 have pure silicon as one side, and only three differ in tin, by up to 10%. The four barriers for electrons all join silicon to alloys with at most 35% germanium, so those in germanium-rich or tin alloys are unchecked, as are junctions of germanium with its tin alloys, the (110) face and the gaps.", "properties": {"barrier for holes": {"bar": "met", "least_change_taken_as_resolved": "0.2 eV"}, "barrier for electrons": {"bar": "missed, with only four measured junctions against the six needed, though those were 0.05 eV off on average", "least_change_taken_as_resolved": "0.2 eV"}}}, "limits": "The atoms are at rest and the interfaces abrupt. Each layer is taken as coherent and uniform, whether or not it could be grown so. This method's gaps are mostly too small, by up to about 0.3 eV in cubic III–V compounds, 0.5 in cubic II–VI ones and 0.9 in ZnO, so it can close a narrow gap that is really open. Against the centre of the top levels in cells of 256 atoms, in r²SCAN without spin–orbit coupling, an alloy's valence edge was mostly within 0.04 eV, but up to 0.12 too low in alloys of very unlike anions, whose highest, partly localised level lay up to 0.18 above it. The small cell also mixes the valleys, so the conduction edge can lie 0.3 eV above the cell's lowest level, and is then uncertain by about 0.1.", "definition": "A barrier is the step in energy that a carrier meets in passing from the first layer into the second, as the mean of the superlattice's two interfaces. For electrons it is the second layer's conduction edge less the first's, and for holes the first layer's valence edge less the second's.", "barriers_eV": {"HSE06": {"electrons": 0.031, "holes": -0.119}, "HSE06 with spin–orbit coupling": {"electrons": 0.031, "holes": -0.165}}, "alignment_as_calculated": "of type II, with electrons in the first layer and holes in the second, whose edges lie 0.69 eV apart, though its smaller barrier is near enough to zero for the method's error to change the type", "first_layer": {"material": "Si0.25Ge0.75", "cell": "one special quasirandom structure of 32 atoms", "unstrained_a_by_Vegards_law_A": 5.596, "mean_strain_in_plane_percent": 0.96, "strain_along_growth_axis_percent": -0.56, "mean_tensile_stress_in_plane_GPa": 2.0, "mean_bond_lengths_A": {"Ge–Ge": 2.453, "Si–Ge": 2.417, "Si–Si": 2.376}, "band_gap_eV": {"HSE06": 0.9, "HSE06 with spin–orbit coupling": 0.85}, "HSE06_valleys_above_conduction_edge_eV": {"L": [0.0, 0.0, 0.15, 0.18], "Δ": [0.06, 0.06, 0.09], "X": [0.2, 0.18, 0.15], "Γ": [0.53]}, "splitting_of_top_two_valence_bands_from_its_parents_under_this_strain_eV": 0.086, "small_cells_own_highest_level_above_the_valence_edge_eV": 0.014, "structure_before_relaxing": {"cell_A": [[7.99, 0.0, 0.0], [0.0, 11.3, 0.0], [0.0, 0.0, 7.868]], "symbols": ["Ge", "Ge", "Ge", "Ge", "Ge", "Ge", "Ge", "Si", "Si", "Ge", "Ge", "Ge", "Ge", "Ge", "Ge", "Ge", "Ge", "Ge", "Ge", "Ge", "Ge", "Ge", "Si", "Ge", "Si", "Si", "Ge", "Ge", "Si", "Ge", "Si", "Si"], "positions_A": [[0.0, 0.0, 0.984], [0.0, 1.412, 2.951], [1.998, 2.825, 2.951], [1.998, 4.238, 0.984], [0.0, 0.0, 4.918], [0.0, 1.412, 6.885], [1.998, 2.825, 6.885], [1.998, 4.238, 4.918], [0.0, 5.65, 0.984], [0.0, 7.062, 2.951], [1.998, 8.475, 2.951], [1.998, 9.888, 0.984], [0.0, 5.65, 4.918], [0.0, 7.062, 6.885], [1.998, 8.475, 6.885], [1.998, 9.888, 4.918], [3.995, 0.0, 0.984], [3.995, 1.412, 2.951], [5.993, 2.825, 2.951], [5.993, 4.238, 0.984], [3.995, 0.0, 4.918], [3.995, 1.412, 6.885], [5.993, 2.825, 6.885], [5.993, 4.238, 4.918], [3.995, 5.65, 0.984], [3.995, 7.062, 2.951], [5.993, 8.475, 2.951], [5.993, 9.888, 0.984], [3.995, 5.65, 4.918], [3.995, 7.062, 6.885], [5.993, 8.475, 6.885], [5.993, 9.888, 4.918]]}, "structure_after_relaxing": {"cell_A": [[7.99, 0.0, 0.0], [0.0, 11.3, 0.0], [0.0, 0.0, 7.869]], "symbols": ["Ge", "Ge", "Ge", "Ge", "Ge", "Ge", "Ge", "Si", "Si", "Ge", "Ge", "Ge", "Ge", "Ge", "Ge", "Ge", "Ge", "Ge", "Ge", "Ge", "Ge", "Ge", "Si", "Ge", "Si", "Si", "Ge", "Ge", "Si", "Ge", "Si", "Si"], "positions_A": [[-0.005, -0.004, 0.98], [-0.004, 1.424, 2.96], [2.003, 2.855, 2.977], [2.001, 4.302, 0.983], [-0.035, -0.034, 4.923], [-0.027, 1.453, 6.877], [2.007, 2.861, 6.86], [2.028, 4.275, 4.92], [-0.013, 5.653, 0.975], [-0.005, 7.039, 2.932], [2.028, 8.428, 2.947], [2.006, 9.887, 0.983], [0.02, 5.621, 4.926], [-0.028, 7.068, 6.903], [2.001, 8.451, 6.889], [2.002, 9.88, 4.919], [4.0, 0.001, 0.976], [4.0, 1.417, 2.956], [5.989, 2.838, 2.947], [5.988, 4.272, 0.96], [4.031, -0.028, 4.928], [4.024, 1.448, 6.882], [5.985, 2.846, 6.889], [5.962, 4.249, 4.94], [4.007, 5.673, 1.0], [4.0, 7.017, 2.957], [5.961, 8.443, 2.979], [5.984, 9.858, 0.962], [3.977, 5.645, 4.901], [4.022, 7.046, 6.878], [5.987, 8.467, 6.86], [5.988, 9.851, 4.94]]}}, "second_layer": {"material": "Ge", "cell": "four atoms", "unstrained_a_by_Vegards_law_A": 5.65, "mean_strain_in_plane_percent": 0.0, "strain_along_growth_axis_percent": -0.0, "mean_tensile_stress_in_plane_GPa": -0.1, "mean_bond_lengths_A": {"Ge–Ge": 2.447}, "band_gap_eV": {"HSE06": 0.812, "HSE06 with spin–orbit coupling": 0.716}, "HSE06_valleys_above_conduction_edge_eV": {"L": [-0.0, -0.0, 0.0, 0.0], "Γ": [0.09], "Δ": [0.24, 0.24, 0.24], "X": [0.44, 0.44, 0.44]}, "r2SCAN_splitting_of_top_two_valence_bands_eV": 0.0, "structure_before_relaxing": {"cell_A": [[3.995, 0.0, 0.0], [0.0, 5.65, 0.0], [0.0, 0.0, 3.995]], "symbols": ["Ge", "Ge", "Ge", "Ge"], "positions_A": [[0.0, 0.0, 0.999], [0.0, 1.412, 2.996], [1.998, 2.825, 2.996], [1.998, 4.238, 0.999]]}, "structure_after_relaxing": {"cell_A": [[3.995, 0.0, 0.0], [0.0, 5.65, 0.0], [0.0, 0.0, 3.995]], "symbols": ["Ge", "Ge", "Ge", "Ge"], "positions_A": [[0.0, 0.0, 0.999], [0.0, 1.412, 2.996], [1.998, 2.825, 2.996], [1.998, 4.238, 0.999]]}}, "superlattice_before_relaxing": {"cell_A": [[7.99, 0.0, 0.0], [0.0, 11.3, 0.0], [0.0, 0.0, 31.719]], "symbols": ["Ge", "Ge", "Ge", "Ge", "Ge", "Ge", "Ge", "Si", "Si", "Ge", "Ge", "Ge", "Ge", "Ge", "Ge", "Ge", "Ge", "Ge", "Ge", "Ge", "Ge", "Ge", "Si", "Ge", "Si", "Si", "Ge", "Ge", "Si", "Ge", "Si", "Si", "Ge", "Ge", "Ge", "Ge", "Ge", "Ge", "Ge", "Si", "Si", "Ge", "Ge", "Ge", "Ge", "Ge", "Ge", "Ge", "Ge", "Ge", "Ge", "Ge", "Ge", "Ge", "Si", "Ge", "Si", "Si", "Ge", "Ge", "Si", "Ge", "Si", "Si", "Ge", "Ge", "Ge", "Ge", "Ge", "Ge", "Ge", "Ge", "Ge", "Ge", "Ge", "Ge", "Ge", "Ge", "Ge", "Ge", "Ge", "Ge", "Ge", "Ge", "Ge", "Ge", "Ge", "Ge", "Ge", "Ge", "Ge", "Ge", "Ge", "Ge", "Ge", "Ge", "Ge", "Ge", "Ge", "Ge", "Ge", "Ge", "Ge", "Ge", "Ge", "Ge", "Ge", "Ge", "Ge", "Ge", "Ge", "Ge", "Ge", "Ge", "Ge", "Ge", "Ge", "Ge", "Ge", "Ge", "Ge", "Ge", "Ge", "Ge", "Ge", "Ge", "Ge", "Ge"], "positions_A": [[7.985, 11.296, 0.98], [7.986, 1.424, 2.96], [2.003, 2.855, 2.977], [2.001, 4.302, 0.983], [7.955, 11.266, 4.923], [7.963, 1.453, 6.877], [2.007, 2.861, 6.86], [2.028, 4.275, 4.92], [7.978, 5.653, 0.975], [7.985, 7.039, 2.932], [2.028, 8.428, 2.947], [2.006, 9.887, 0.983], [0.02, 5.621, 4.926], [7.962, 7.068, 6.903], [2.001, 8.451, 6.889], [2.002, 9.88, 4.919], [4.0, 0.001, 0.976], [4.0, 1.417, 2.956], [5.989, 2.838, 2.947], [5.988, 4.272, 0.96], [4.031, 11.272, 4.928], [4.024, 1.448, 6.882], [5.985, 2.846, 6.889], [5.962, 4.249, 4.94], [4.007, 5.673, 1.0], [4.0, 7.017, 2.957], [5.961, 8.443, 2.979], [5.984, 9.858, 0.962], [3.977, 5.645, 4.901], [4.022, 7.046, 6.878], [5.987, 8.467, 6.86], [5.988, 9.851, 4.94], [7.985, 11.296, 8.849], [7.986, 1.424, 10.829], [2.003, 2.855, 10.847], [2.001, 4.302, 8.852], [7.955, 11.266, 12.792], [7.963, 1.453, 14.746], [2.007, 2.861, 14.729], [2.028, 4.275, 12.789], [7.978, 5.653, 8.844], [7.985, 7.039, 10.802], [2.028, 8.428, 10.816], [2.006, 9.887, 8.852], [0.02, 5.621, 12.795], [7.962, 7.068, 14.772], [2.001, 8.451, 14.758], [2.002, 9.88, 12.788], [4.0, 0.001, 8.845], [4.0, 1.417, 10.825], [5.989, 2.838, 10.816], [5.988, 4.272, 8.83], [4.031, 11.272, 12.797], [4.024, 1.448, 14.751], [5.985, 2.846, 14.758], [5.962, 4.249, 12.81], [4.007, 5.673, 8.869], [4.0, 7.017, 10.827], [5.961, 8.443, 10.848], [5.984, 9.858, 8.831], [3.977, 5.645, 12.77], [4.022, 7.046, 14.747], [5.987, 8.467, 14.729], [5.988, 9.851, 12.809], [7.99, 0.0, 16.737], [7.99, 1.412, 18.735], [1.998, 2.825, 18.735], [1.998, 4.238, 16.737], [7.99, 0.0, 20.733], [7.99, 1.412, 22.73], [1.998, 2.825, 22.73], [1.998, 4.238, 20.733], [7.99, 0.0, 24.728], [7.99, 1.412, 26.725], [1.998, 2.825, 26.725], [1.998, 4.238, 24.728], [7.99, 0.0, 28.723], [7.99, 1.412, 30.72], [1.998, 2.825, 30.72], [1.998, 4.238, 28.723], [7.99, 5.65, 16.737], [7.99, 7.062, 18.735], [1.998, 8.475, 18.735], [1.998, 9.888, 16.737], [7.99, 5.65, 20.733], [7.99, 7.062, 22.73], [1.998, 8.475, 22.73], [1.998, 9.888, 20.733], [7.99, 5.65, 24.728], [7.99, 7.062, 26.725], [1.998, 8.475, 26.725], [1.998, 9.888, 24.728], [7.99, 5.65, 28.723], [7.99, 7.062, 30.72], [1.998, 8.475, 30.72], [1.998, 9.888, 28.723], [3.995, 0.0, 16.737], [3.995, 1.412, 18.735], [5.993, 2.825, 18.735], [5.993, 4.238, 16.737], [3.995, 0.0, 20.733], [3.995, 1.412, 22.73], [5.993, 2.825, 22.73], [5.993, 4.238, 20.733], [3.995, 0.0, 24.728], [3.995, 1.412, 26.725], [5.993, 2.825, 26.725], [5.993, 4.238, 24.728], [3.995, 0.0, 28.723], [3.995, 1.412, 30.72], [5.993, 2.825, 30.72], [5.993, 4.238, 28.723], [3.995, 5.65, 16.737], [3.995, 7.062, 18.735], [5.993, 8.475, 18.735], [5.993, 9.888, 16.737], [3.995, 5.65, 20.733], [3.995, 7.062, 22.73], [5.993, 8.475, 22.73], [5.993, 9.888, 20.733], [3.995, 5.65, 24.728], [3.995, 7.062, 26.725], [5.993, 8.475, 26.725], [5.993, 9.888, 24.728], [3.995, 5.65, 28.723], [3.995, 7.062, 30.72], [5.993, 8.475, 30.72], [5.993, 9.888, 28.723]]}, "superlattice_after_relaxing": {"cell_A": [[7.99, 0.0, 0.0], [0.0, 11.3, 0.0], [0.0, 0.0, 31.719]], "symbols": ["Ge", "Ge", "Ge", "Ge", "Ge", "Ge", "Ge", "Si", "Si", "Ge", "Ge", "Ge", "Ge", "Ge", "Ge", "Ge", "Ge", "Ge", "Ge", "Ge", "Ge", "Ge", "Si", "Ge", "Si", "Si", "Ge", "Ge", "Si", "Ge", "Si", "Si", "Ge", "Ge", "Ge", "Ge", "Ge", "Ge", "Ge", "Si", "Si", "Ge", "Ge", "Ge", "Ge", "Ge", "Ge", "Ge", "Ge", "Ge", "Ge", "Ge", "Ge", "Ge", "Si", "Ge", "Si", "Si", "Ge", "Ge", "Si", "Ge", "Si", "Si", "Ge", "Ge", "Ge", "Ge", "Ge", "Ge", "Ge", "Ge", "Ge", "Ge", "Ge", "Ge", "Ge", "Ge", "Ge", "Ge", "Ge", "Ge", "Ge", "Ge", "Ge", "Ge", "Ge", "Ge", "Ge", "Ge", "Ge", "Ge", "Ge", "Ge", "Ge", "Ge", "Ge", "Ge", "Ge", "Ge", "Ge", "Ge", "Ge", "Ge", "Ge", "Ge", "Ge", "Ge", "Ge", "Ge", "Ge", "Ge", "Ge", "Ge", "Ge", "Ge", "Ge", "Ge", "Ge", "Ge", "Ge", "Ge", "Ge", "Ge", "Ge", "Ge", "Ge", "Ge"], "positions_A": [[7.993, 11.289, 0.991], [7.988, 1.429, 2.963], [2.004, 2.855, 2.991], [2.002, 4.293, 0.996], [7.952, 11.267, 4.925], [7.963, 1.454, 6.88], [2.007, 2.861, 6.864], [2.03, 4.278, 4.928], [7.989, 5.65, 0.978], [7.987, 7.04, 2.932], [2.03, 8.425, 2.951], [2.005, 9.874, 0.98], [0.021, 5.622, 4.926], [7.962, 7.071, 6.902], [2.002, 8.454, 6.889], [2.002, 9.884, 4.918], [3.993, -0.001, 0.972], [3.999, 1.42, 2.954], [5.989, 2.842, 2.951], [5.988, 4.297, 0.98], [4.034, 11.272, 4.928], [4.025, 1.449, 6.884], [5.986, 2.846, 6.894], [5.961, 4.249, 4.948], [3.996, 5.673, 1.023], [3.998, 7.016, 2.974], [5.96, 8.44, 2.997], [5.985, 9.877, 1.004], [3.978, 5.645, 4.911], [4.023, 7.049, 6.88], [5.988, 8.469, 6.867], [5.989, 9.85, 4.952], [7.985, 11.298, 8.854], [7.987, 1.429, 10.833], [2.003, 2.86, 10.849], [2.002, 4.304, 8.853], [7.954, 11.262, 12.788], [7.963, 1.446, 14.742], [2.007, 2.845, 14.719], [2.031, 4.278, 12.791], [7.979, 5.654, 8.841], [7.986, 7.037, 10.797], [2.03, 8.426, 10.818], [2.007, 9.889, 8.856], [0.022, 5.623, 12.794], [7.962, 7.091, 14.752], [2.003, 8.465, 14.765], [2.003, 9.884, 12.787], [4.002, 0.004, 8.849], [4.002, 1.424, 10.83], [5.99, 2.845, 10.822], [5.989, 4.275, 8.832], [4.033, 11.271, 12.798], [4.025, 1.436, 14.76], [5.987, 2.831, 14.758], [5.961, 4.252, 12.82], [4.007, 5.673, 8.864], [4.0, 7.015, 10.816], [5.961, 8.439, 10.846], [5.985, 9.858, 8.835], [3.977, 5.647, 12.755], [4.023, 7.066, 14.708], [5.987, 8.48, 14.718], [5.989, 9.853, 12.8], [7.982, 0.006, 16.727], [7.988, 1.407, 18.732], [1.997, 2.826, 18.721], [1.997, 4.248, 16.724], [7.991, -0.002, 20.731], [7.989, 1.412, 22.728], [1.997, 2.826, 22.726], [1.997, 4.235, 20.724], [7.989, -0.002, 24.724], [7.989, 1.407, 26.723], [1.997, 2.821, 26.722], [1.997, 4.237, 24.726], [7.99, 0.003, 28.728], [7.99, 1.421, 30.726], [1.998, 2.844, 30.73], [1.996, 4.235, 28.72], [7.978, 5.652, 16.734], [7.988, 7.06, 18.733], [1.996, 8.477, 18.73], [1.999, 9.9, 16.74], [7.99, 5.65, 20.731], [7.989, 7.06, 22.73], [1.997, 8.472, 22.73], [1.997, 9.882, 20.733], [7.989, 5.65, 24.73], [7.989, 7.063, 26.728], [1.997, 8.477, 26.723], [1.997, 9.885, 24.724], [7.989, 5.648, 28.724], [7.991, 7.038, 30.74], [1.997, 8.458, 30.714], [1.996, 9.882, 28.724], [4.004, 0.002, 16.74], [3.997, 1.41, 18.737], [5.993, 2.822, 18.731], [5.993, 4.214, 16.719], [3.993, -0.001, 20.733], [3.994, 1.412, 22.729], [5.991, 2.826, 22.725], [5.992, 4.238, 20.726], [3.994, -0.002, 24.724], [3.994, 1.407, 26.721], [5.991, 2.821, 26.719], [5.992, 4.236, 24.725], [3.994, 0.001, 28.723], [3.994, 1.426, 30.712], [5.991, 2.842, 30.722], [5.993, 4.234, 28.714], [4.007, 5.65, 16.715], [3.997, 7.062, 18.719], [5.994, 8.478, 18.716], [5.991, 9.866, 16.693], [3.994, 5.651, 20.722], [3.994, 7.059, 22.728], [5.992, 8.474, 22.722], [5.992, 9.887, 20.72], [3.995, 5.651, 24.733], [3.994, 7.062, 26.737], [5.992, 8.477, 26.727], [5.991, 9.885, 24.723], [3.995, 5.647, 28.739], [3.994, 7.04, 30.76], [5.993, 8.459, 30.73], [5.993, 9.883, 28.734]]}, "run_times": ["r²SCAN+rVV10 relaxation of a strained layer in VASP, 2 runs (4 to 32 atoms): 65 to 1,540 s each on 16 vCPUs (Intel Xeon).", "r²SCAN and HSE06 levels of a strained layer in VASP, 2 runs (4 to 32 atoms): 246 to 2,216 s each on 16 vCPUs (AMD EPYC, Intel Xeon).", "r²SCAN levels of a strained layer, without and with spin–orbit coupling, in VASP, 2 runs (4 to 32 atoms): 62 to 787 s each on 16 vCPUs (AMD EPYC, Intel Xeon).", "r²SCAN relaxation of the superlattice in VASP, 2 runs (128 atoms): 2,540 to 5,230 s each on 60 vCPUs (AMD EPYC)."]}